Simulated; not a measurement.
{"formula": "Cs2Cu2ZrS4", "space_group": "C222", "property": "relaxed structure and formation energy", "method": {"name": "r²SCAN+rVV10", "program": "dft"}, "notes": ["A learned potential took the relaxation's first steps, and DFT finished it. No distortion of lower symmetry was looked for, except any that an order of spins or orbitals brings, so the crystal may be unstable against one.", "The hull is built from a list of measured and predicted phases of these elements, in the same method. Most of those were relaxed by a learned potential and then loosely by DFT, which in a few left the potential's cell as it was.", "In our tests the cohesive energies of 22 transition metals missed by 0.4 eV per atom on average, and a compound carries its elements' errors in proportion.", "A label such as Cu1 counts that element's sites, in the structure's order.", "The formation energy is relative to bcc Cs, fcc Cu, ω-Zr (lower in r²SCAN+rVV10 than its usual form) and orthorhombic S₈.", "Our list of phases has no other structure of this formula, so none was compared.", "r²SCAN+rVV10 puts Cu's and Ag's filled d levels too high, so such a compound's gap is typically 0.6 to 1.1 eV too narrow, and can close."], "structure": {"cell": {"a": 5.738, "b": 13.876, "c": 5.742}, "sites": [["Cs", "4k", 0.25, 0.25, 0.2625], ["Cu", "2a", 0, 0, 0], ["Cu", "2c", 0.5, 0, 0.5], ["Zr", "2b", 0, 0.5, 0], ["S", "8l", 0.2512, 0.4078, 0.7501]], "relaxed_in": "r²SCAN+rVV10", "before_relaxation": {"source": "a calculated one, made by putting other elements into a structure from the Materials Project or the Crystallography Open Database and relaxing it with the learned potential PET-OMat", "space_group": "C222", "cell": {"a": 5.836, "b": 13.942, "c": 5.834}, "sites": [["Cs", "4k", 0.25, 0.25, 0.2634], ["Cu", "2a", 0, 0, 0], ["Cu", "2c", 0.5, 0, 0.5], ["Zr", "2b", 0, 0.5, 0], ["S", "8l", 0.2477, 0.4084, 0.7529]]}}, "values": {"formation_energy_eV_per_atom": -1.268, "energy_above_hull_meV_per_atom": 44, "cohesive_energy_eV_per_atom": 4.39, "band_gap_eV": 2.17, "gap_is_direct": false, "least_direct_gap_eV": 2.32, "density_g_per_cm3": 4.45, "volume_Å3_per_atom": 25.4, "magnetic_order": "none", "dimensions_of_bonding": 3, "is_polar": false, "nearest_neighbours_Å": {"Cu–S": 2.39, "Zr–S": 2.4, "Cs–S": 3.55}, "neighbours": {"Cs": "8 S at 3.55 to 3.67 Å [CsS₈ cube]", "Cu1": "4 S at 2.39 Å and 2 Zr at 2.87 Å [CuS₄ tetrahedron, angles 106 to 115°]", "Cu2": "4 S at 2.40 Å and 2 Zr at 2.87 Å [CuS₄ tetrahedron, angles 106 to 116°]", "Zr": "4 S at 2.40 Å and 4 Cu at 2.87 Å [ZrS₄ tetrahedron, angles 106 to 116°]", "S": "2 Cu at 2.39 and 2.40 Å, 1 Zr at 2.40 Å and 4 Cs at 3.55 to 3.67 Å"}, "shortest_distances_of_other_pairs_Å": {"Cs–Cs": 3.96, "Cs–Cu": 3.99}, "lowest_mixture_of_other_formulas": [{"formula": "CsCuZrS3", "space_group": "Cmcm", "share_of_atoms": 0.667, "formation_energy_eV_per_atom": -1.522, "structure_is_from": "Alexandria"}, {"formula": "CsCuS", "space_group": "Cmcm", "share_of_atoms": 0.333, "formation_energy_eV_per_atom": -0.892, "structure_is_from": "Alexandria"}], "energy_above_that_mixture_meV_per_atom": 44}, "notes_on_the_results": {"notes": ["Through its 4 S, each Cu shares edges with 2 Zr, and corners with 4 Cu (Cu–S–Cu 116°). Through its 4 S, Zr shares edges with 4 Cu. That count leaves out Cs.", "No moments survive from a start with parallel spins.", "The band gap is indirect, from a point near k = (0, 0, 0.21) to the zone-boundary point k = (0, 1, 0). The least direct gap lies at the zone-boundary point k = (0, 1, 0). Here k is in the reciprocal axes of the conventional cell."], "on_the_method": {"known_error": "On compounds with a large volume per atom in our tests, it missed measured formation enthalpies by 0.06 eV per atom and volumes by 1.7% on average. Its competing phases and elements may have used any of our builds. Put on one zero, their energies agreed within 0.13 meV per atom in nine of ten, but about one magnetic run in fifty ended in another state."}}, "run_times": {"relaxation_and_ground_state": ["The learned potential PET-MAD, first guess at the structure, which DFT may not use (9 atoms): 11 s on 4 vCPUs (Intel Xeon).", "r²SCAN+rVV10 single point (9 atoms, 36 k-points, spin-polarised): 13 s on 4 vCPUs (Intel Xeon Platinum 8124M).", "r²SCAN+rVV10 single point (9 atoms, 160 k-points): 8 s on 16 vCPUs (Intel Xeon).", "r²SCAN+rVV10 relaxation (9 atoms, 36 k-points, 4 steps): 9 s on 16 vCPUs (Intel Xeon).", "r²SCAN+rVV10 single point with band energies (9 atoms, 36 k-points, bands at 72 k-points): 3 s on one H100 GPU.", "r²SCAN+rVV10 single point with band energies (9 atoms, 36 k-points, bands at 11 k-points): 18 s on 4 vCPUs (Intel Xeon Platinum 8259CL).", "Together these used 7.3 vCPU-minutes and 3 s of an H100."]}}